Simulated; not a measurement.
{"formula": "CdNpO4", "space_group": "Cmmm", "property": "relaxed structure and formation energy", "method": {"name": "r²SCAN+U (U = 1 eV on Np)", "program": "dft", "known_error": "On 18 oxides and halides of Np and Pu in our tests, each left out of the fit of its elements' energies, it missed measured formation enthalpies by 0.04 eV per atom on average, but, partly against estimated enthalpies, it put some halides 0.05 to 0.27 too low."}, "notes": ["A learned potential took the relaxation's first steps, and DFT finished it. No distortion of lower symmetry was looked for, except any that an order of spins or orbitals brings, so the crystal may be unstable against one.", "The values with spin–orbit coupling rest on a further run, with no atom moved and the spins started along c. All the others leave it out.", "The hull is built from a list of measured and predicted phases of these elements, in the same method. Most of those were relaxed by a learned potential and then loosely by DFT, which in a few left the potential's cell as it was.", "The energies of the metals with a U, and of O₂, F₂ and Cl₂, each have a shift that is fitted to measured formation enthalpies.", "A label such as O1 counts that element's sites, in the structure's order.", "The formation energy is relative to hcp Cd, Np's fitted energy and O₂'s fitted energy.", "Our list of phases has no other structure of this formula, so none was compared.", "The moments on neptunium are the spins alone, without the orbital moment, which opposes the spin and is usually as large or larger. The real moments on neptunium, and their order, may be quite different, or they may vanish.", "Neptunium has no stable isotope, so this crystal is radioactive.", "Its gap is called direct or indirect in the zone of the magnetic cell, which is twice as large as the crystal's primitive cell and folds its bands.", "The formation energy isn't corrected for spin–orbit coupling.", "In our tests on NpO₂ and PuO₂, the gap in r²SCAN+U was 0.9 to 1.4 eV too narrow (against the measured gaps in McCleskey et al., J. Appl. Phys. 113, 013515, 2013).", "With spin–orbit coupling a gap in r²SCAN+U is usually too narrow, so it needn't be nearer the real one than the gap without.", "r²SCAN+U can choose the wrong magnetic order, or give one to a crystal that really has none."], "caution": "Some of these results are doubtful; see the notes after them.", "structure": {"cell": {"a": 6.837, "b": 7.048, "c": 3.498}, "sites": [["Cd", "2a", 0, 0, 0], ["Np", "2c", 0.5, 0, 0.5], ["O", "4h", 0.2196, 0, 0.5], ["O", "4i", 0, 0.3187, 0]], "relaxed_in": "r²SCAN+U (U = 1 eV on Np)", "before_relaxation": {"source": "a calculated one, made by putting other elements into a structure from the Materials Project or the Crystallography Open Database and relaxing it with the learned potential PET-OMat", "space_group": "Cmmm", "cell": {"a": 6.962, "b": 7.168, "c": 3.499}, "sites": [["Cd", "2a", 0, 0, 0], ["Np", "2c", 0.5, 0, 0.5], ["O", "4h", 0.2201, 0, 0.5], ["O", "4i", 0, 0.3218, 0]]}}, "values": {"formation_energy_eV_per_atom": -2.417, "energy_above_hull_meV_per_atom": 0, "band_gap_eV": 1.96, "gap_is_direct": false, "least_direct_gap_eV": 2.02, "density_g_per_cm3": 8.15, "volume_Å3_per_atom": 14.05, "magnetic_order": "antiferromagnetic", "kind_of_order_is_decided_in_this_method": true, "net_moment_μB_per_formula_unit": 0.0, "band_gap_with_spin_orbit_eV": 1.67, "dimensions_of_bonding": 3, "is_polar": false, "nearest_neighbours_Å": {"Np–O": 1.92, "Cd–O": 2.25}, "neighbours": {"Cd": "6 O (2 at 2.25 and 4 at 2.31 Å) [CdO₆ octahedron, angles 81 to 99°]", "Np": "6 O (2 at 1.92 and 4 at 2.17 Å, the nearest two 180° apart) [NpO₆ octahedron, uneven bonds, angles 72 to 108°]", "O1": "1 Np at 1.92 Å and 2 Cd at 2.31 Å", "O2": "2 Np at 2.17 Å and 1 Cd at 2.25 Å"}, "shortest_distances_of_other_pairs_Å": {"Cd–Cd": 3.5, "Np–Np": 3.5, "Cd–Np": 3.84}, "lowest_mixture_of_other_formulas": [{"formula": "Cd3NpO6", "space_group": "P2_1/c", "share_of_atoms": 0.556, "formation_energy_eV_per_atom": -1.984, "structure_is_by_analogy": true}, {"formula": "NpO3", "space_group": "I4/mcm", "share_of_atoms": 0.444, "formation_energy_eV_per_atom": -2.846, "structure_is_by_analogy": true}], "energy_above_that_mixture_meV_per_atom": -50}, "notes_on_the_results": {"notes": ["Through its 6 O, Cd shares edges with 2 Cd, and corners with 8 Np. Through its 6 O, Np shares edges with 2 Np, and corners with 8 Cd.", "The relaxed crystal is itself among the listed phases, one built by analogy with a form of CdUO₄.", "Occupations of the f shells' natural orbitals, out of 1 for each spin, with U = 1 eV on Np: Np, majority 1.00, 0.49, 0.32, 0.25, 0.16, 0.14, 0.10 and minority 0.40, 0.24, 0.19, 0.15, 0.11, 0.10, 0.01. These 5f orbitals are found without spin–orbit coupling, which would mix them, so the real states are combinations of them.", "The electrons with a U may settle in several states, and this is the lowest that a search found in this cell."]}, "run_times": {"relaxation_and_ground_state": ["r²SCAN+U single point, 18 runs: from 9 s (6 atoms, 120 k-points, light settings) to 1.7 min (6 atoms, 648 k-points, spin-polarised) on 4 vCPUs (Intel Xeon), summing to 11 min.", "r²SCAN+U single point, 3 runs (spin-polarised): from 29 s (24 atoms, 32 k-points, light settings) to 64 s (12 atoms, 324 k-points) on 16 vCPUs (Intel Xeon), summing to 2.4 min.", "r²SCAN+U search for the lowest filling of the orbitals, 2 runs (spin-polarised, light settings): 10 s (6 atoms, 45 k-points) and 28 s (12 atoms, 18 k-points) on 4 vCPUs (Intel Xeon).", "r²SCAN+U relaxation (6 atoms, 120 k-points, spin-polarised, 7 steps): 73 s on 4 vCPUs (Intel Xeon).", "r²SCAN+U single point with band energies, 2 runs (12 atoms, 324 k-points, spin-polarised): 84 s (bands at 104 k-points) and 84 s (bands at 22 k-points) on 16 vCPUs (Intel Xeon).", "r²SCAN+U single point with band energies (12 atoms, 32 k-points, bands at 13 k-points, spin-polarised): 44 s on 4 vCPUs (Intel Xeon).", "r²SCAN+U+SOC single point with band energies, 2 runs (12 atoms, 32 k-points): 28 s (bands at 13 k-points) and 3.0 min (with a search for the band edges over many further k-points) on 16 vCPUs (AMD EPYC).", "Together these used 3.2 vCPU-hours."]}}